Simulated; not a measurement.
{"formula": "Y7Ni2Se2", "space_group": "Imm2", "property": "magnetic moments under pressure", "method": {"name": "r²SCAN, from cells of slightly less and more volume with the shape and atoms relaxed, at 0 K", "program": "dft", "known_error": "In our tests of r²SCAN on three strongly magnetic metals, the net moment's fall with pressure was within 12% of the measured one in two of them, but three times too small in YFe₂, and in 29 crystals whose d ln m/d ln V was 1 or more, another meta-GGA found no magnetic order in half, and typically differed by a factor of two in the rest."}, "caution": "The crystal's structure or ground state is in some doubt; see the notes after the results.", "structure": {"cell": {"a": 3.803, "b": 15.174, "c": 9.437}, "sites": [["Y", "2a", 0, 0, 0], ["Y", "4d", 0, 0.1231, 0.4051], ["Y", "4d", 0, 0.313, 0.6065], ["Y", "4d", 0, 0.3622, 0.2558], ["Ni", "4d", 0, 0.2412, 0.9117], ["Se", "2a", 0, 0, 0.6533], ["Se", "2b", 0, 0.5, 0.7508]], "relaxed_in": "r²SCAN", "starting_structure": "a calculated one from the Open Quantum Materials Database"}, "values": {"log_moment_slope_with_log_volume": 1.92, "hydrostatic_bulk_modulus_GPa": 63.6}, "ground_state": {"method": "r²SCAN", "program": "dft", "energy_above_hull_meV_per_atom": 29, "magnetic_order": "ferromagnetic", "kind_of_order_is_decided_in_this_method": false}, "notes_on_the_results": {"notes": ["With 2% less and more volume (steps of 0.02 in ln V), and the shape and atoms relaxed, in the same magnetic order, the pressure changes by +1.33 and −1.22 GPa, which is a bulk modulus of 63.6 GPa. Each 1% of volume changes a by 0.25%, b by 0.30% and c by 0.44%.", "The integral of the spin density's size, which is 0.16 μB per atom, changes by −4.22% when squeezed and by +3.47% when stretched, so d ln m/d ln V is 1.92. The net moment changes by −0.035 and +0.021 μB per formula unit.", "The remaining notes are on the crystal's structure and ground state.", "The magnetic order is undecided, since the lowest states are too close to rank with confidence. DFT often gives a metal weak moments that the real one lacks, so this one's may not be real."]}, "run_times": {"this_property": ["r²SCAN relaxation in a fixed cell, 6 runs (11 atoms, 320 k-points, spin-polarised): from 94 s (2 steps) to 2.7 min (4 steps) on 16 vCPUs (AMD EPYC), summing to 13 min."]}}